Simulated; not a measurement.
{"formula": "RbPb2Br5", "space_group": "I4/mcm", "property": "relaxed structure and ground state", "method": {"name": "PBEsol", "program": "dft", "in_general": "The crystal is relaxed with density functional theory in a plane-wave PAW code, using PBEsol, a GGA functional, with spin. DFT starts from a learned potential's guess (PET-MAD or PET-OMat) where that lies near the starting structure, and from the starting structure too where the guess goes far. A few collinear magnetic orders are tried wherever a moment survives, and the relaxation keeps the starting symmetry unless such an order lowers it. All this is at 0 K, for perfectly ordered crystals, without zero-point energy, spin–orbit coupling, a Hubbard U or long-range dispersion forces.", "caveats": ["Spin–orbit coupling, which is left out, may narrow this gap. In our tests on 186 insulators with lead, pooled over methods from PBE and r²SCAN to hybrids and G₀W₀, it took 0.3 eV off the gap in the median, and up to 1.4."]}, "values": {"volume_Å3_per_atom": 31.74, "density_g_per_cm3": 5.88, "formation_energy_eV_per_atom": -1.131, "band_gap_eV": 2.94, "least_direct_gap_eV": 3.14, "magnetic_order": "none"}, "structure": {"cell": {"a": 8.338, "c": 14.611}, "sites": [["Rb", "4a", 0, 0, 0.25], ["Pb", "8h", 0.162, 0.662, 0], ["Br", "4c", 0, 0, 0], ["Br", "16l", 0.1536, 0.6536, 0.3662]], "relaxed_in": "PBEsol", "starting_structure": "a measured one from the Crystallography Open Database", "before_relaxation": {"space_group": "I4/mcm", "cell": {"a": 8.41, "c": 14.5}, "sites": [["Rb", "4a", 0, 0, 0.25], ["Pb", "8h", 0.158, 0.658, 0], ["Br", "4c", 0, 0, 0], ["Br", "16l", 0.163, 0.663, 0.365]]}}, "measured": ["Measured at an unlisted temperature: a = 8.410 Å and c = 14.500 Å (Journal of the Chemical Society, page 119, 1937; COD 1010211). Cells that old were often given in kX units, and so may be 0.2% too short. The relaxed volume is 0.9% smaller. In the measured cell, the relaxed fractional coordinates put every atom within 0.12 Å of its measured place."], "notes_on_the_results": {"notes": ["Relaxed RbPb₂Br₅: space group I4/mcm, 16 atoms in the primitive cell, 31.74 Å³ per atom, 5.88 g/cm³", "Neighbours: Rb has 10 Br (8 at 3.59 and 2 at 3.65 Å). Pb has 8 Br (2 at 2.92, 2 at 3.13 and 4 at 3.28 Å). Br1 has 4 Pb at 3.13 Å and 2 Rb at 3.65 Å. Br2 has 3 Pb (1 at 2.92 and 2 at 3.28 Å) and 2 Rb at 3.59 Å. The shortest Pb–Pb distance is 3.82 Å.", "Formation energy: −1.131 eV per atom, from bcc Rb (space group Im-3m), fcc Pb (space group Fm-3m) and solid Br₂ (space group Cmce).", "Magnetism: no moments survive from a start with parallel spins.", "Band gap (PBEsol): 2.94 eV, indirect, from a point near k = (0.55, 0, 0.04) to the zone-boundary point k = (0, 0, 1). The least direct gap is 3.14 eV, at the zone-boundary point k = (0, 0, 1). Spin–orbit coupling, which is left out, may narrow this gap. In our tests on 186 insulators with lead, pooled over methods from PBE and r²SCAN to hybrids and G₀W₀, it took 0.3 eV off the gap in the median, and up to 1.4. Here k is in the reciprocal axes of the conventional cell."]}, "run_times": {"this_calculation": ["PBEsol single point, 2 runs (16 atoms): 15 s (16 k-points, spin-polarised) and 16 s (75 k-points) on 4 vCPUs (Intel Xeon).", "PBEsol relaxation (16 atoms, 16 k-points, 6 steps): 15 s on 4 vCPUs (Intel Xeon).", "PBEsol single point with band energies, 3 runs (16 atoms, 16 k-points): from 16 s (bands at 31 k-points) to 24 s (bands at 38 k-points) on 4 vCPUs (Intel Xeon), summing to 61 s.", "Together these used 7.1 vCPU-minutes."]}}